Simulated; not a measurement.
{"formula": "Y3Au7Al4", "space_group": "C2/m", "property": "relaxed structure and formation energy", "method": {"name": "r²SCAN", "program": "our DFT code", "known_error": "On alloys and other crystals with few anions or none in our tests, it missed measured formation enthalpies by 0.05 eV per atom and volumes by 1.5% on average. Its competing phases and elements may have used any of our builds. Put on one zero, their energies agreed within 0.13 meV per atom in nine of ten, but about one magnetic run in fifty ended in another state."}, "notes": ["A learned potential took the relaxation's first steps, and DFT finished it. No distortion of lower symmetry was looked for, except any that an order of spins or orbitals brings, so the crystal may be unstable against one.", "The values with spin–orbit coupling rest on a further run, with no atom moved. All the others leave it out. In our tests on six compounds, our DFT code and VASP differed by 0.01 eV per atom on average in the coupling's effect on the formation energy.", "The hull is built from a list of measured and predicted phases of these elements, in the same method. Most of those were relaxed by a learned potential and then loosely by DFT, which in a few left the potential's cell as it was.", "In our tests the cohesive energies of 22 transition metals missed by 0.4 eV per atom on average, and a compound carries its elements' errors in proportion.", "The states at the Fermi level are averaged over about 0.1 eV.", "A label such as Y1 counts that element's sites, in the structure's order.", "The formation energy is relative to hcp Y (ferromagnetic in r²SCAN, unlike the real metal; the moments lower that metal by about 40 meV per Y atom), fcc Au and fcc Al.", "Our list of phases has no other structure of this formula, so none was compared."], "structure": {"cell": {"a": 16.263, "b": 4.345, "c": 9.463, "beta": 125.68}, "sites": [["Y", "2a", 0, 0, 0], ["Y", "4i", 0.3182, 0, 0.3236], ["Au", "2c", 0, 0, 0.5], ["Au", "4i", 0.137, 0, 0.4014], ["Au", "4i", 0.3166, 0, 0.9416], ["Au", "4i", 0.4961, 0, 0.271], ["Al", "4i", 0.1297, 0, 0.8534], ["Al", "4i", 0.3249, 0, 0.6833]], "relaxed_in": "r²SCAN", "before_relaxation": {"source": "a calculated one from the Alexandria database", "space_group": "C2/m", "cell": {"a": 16.407, "b": 4.376, "c": 9.457, "beta": 125.15}, "sites": [["Y", "2a", 0, 0, 0], ["Y", "4i", 0.3187, 0, 0.3243], ["Au", "2c", 0, 0, 0.5], ["Au", "4i", 0.1393, 0, 0.4023], ["Au", "4i", 0.3147, 0, 0.9451], ["Au", "4i", 0.4975, 0, 0.2697], ["Al", "4i", 0.1279, 0, 0.8495], ["Al", "4i", 0.325, 0, 0.6876]]}}, "values": {"formation_energy_eV_per_atom": -0.737, "energy_above_hull_meV_per_atom": 48, "cohesive_energy_eV_per_atom": 4.36, "band_gap_eV": 0.0, "states_at_fermi_level_per_eV_per_atom": 0.43, "unenhanced_sommerfeld_coefficient_mJ_per_K2_per_mol_of_atoms": 1.02, "density_g_per_cm3": 10.72, "volume_Å3_per_atom": 19.4, "magnetic_order": "none", "formation_energy_with_spin_orbit_eV_per_atom": -0.77, "band_gap_with_spin_orbit_eV": 0.0, "states_at_fermi_level_with_spin_orbit_per_eV_per_atom": 0.43, "dimensions_of_bonding": 3, "is_polar": false, "nearest_neighbours_Å": {"Au–Al": 2.51, "Y–Au": 3.07}, "neighbours": {"Y1": "10 Au (2 at 3.09, 4 at 3.39 and 4 at 3.46 Å) and 6 Al (2 at 3.13 and 4 at 3.44 Å)", "Y2": "10 Au at 3.07 to 3.60 Å and 6 Al at 3.15 to 3.64 Å", "Au1": "2 Al at 2.72 Å, 6 Au (2 at 2.87 and 4 at 3.04 Å) and 4 Y at 3.24 Å [cuboctahedron]", "Au2": "3 Al (2 at 2.51 and 1 at 2.64 Å), 3 Au (2 at 2.86 and 1 at 2.87 Å) and 4 Y (1 at 3.09, 2 at 3.13 and 1 at 3.43 Å)", "Au3": "4 Al (1 at 2.53, 1 at 2.64 and 2 at 2.70 Å), 1 Au at 2.76 Å and 5 Y (2 at 3.07, 2 at 3.46 and 1 at 3.60 Å)", "Au4": "3 Al (1 at 2.68 and 2 at 2.74 Å), 5 Au (1 at 2.76, 2 at 2.86 and 2 at 3.04 Å) and 4 Y (2 at 3.21 and 2 at 3.39 Å)", "Al1": "6 Au at 2.64 to 2.74 Å and 4 Y (1 at 3.13, 2 at 3.15 and 1 at 3.64 Å) [1 more Au at 3.53 Å]", "Al2": "5 Au at 2.51 to 2.68 Å and 5 Y (2 at 3.16, 1 at 3.34 and 2 at 3.44 Å)"}, "shortest_distances_of_other_pairs_Å": {"Al–Al": 3.58}, "lowest_mixture_of_other_formulas": [{"formula": "YAu2Al2", "space_group": "P4/nmm", "share_of_atoms": 0.446, "formation_energy_eV_per_atom": -0.786, "structure_is_by_analogy": true}, {"formula": "Y2Au6Al3", "space_group": "R-3c", "share_of_atoms": 0.393, "formation_energy_eV_per_atom": -0.73, "structure_is_by_analogy": true}, {"formula": "YAu2", "space_group": "I4/mmm", "share_of_atoms": 0.161, "formation_energy_eV_per_atom": -0.919, "structure_is_from": "the Materials Project"}], "energy_above_that_mixture_meV_per_atom": 48}, "notes_on_the_results": {"notes": ["No lower state came from starting with parallel or opposed spins."]}, "run_times": {"relaxation_and_ground_state": ["The learned potential PET-MAD, first guess at the structure, which DFT may not use (14 atoms): 16 s on 4 vCPUs (AMD EPYC).", "Our DFT code, r²SCAN single point, 4 runs (14 atoms): from 14 s (135 k-points, light settings) to 26 s (144 k-points, light settings) on 4 vCPUs, summing to 73 s.", "Our DFT code, r²SCAN single point, 10 runs: from 7 s (14 atoms, 160 k-points, light settings) to 35 s (28 atoms, 72 k-points, spin-polarised, light settings) on 16 vCPUs, summing to 2.8 min.", "Our DFT code, r²SCAN relaxation (14 atoms, 135 k-points, 6 steps): 17 s on 16 vCPUs (AMD EPYC).", "Our DFT code, r²SCAN single point with band energies (14 atoms, 189 k-points, bands at 214 k-points): 20 s on 16 vCPUs (AMD EPYC).", "Our DFT code, r²SCAN single point with density of states (14 atoms, 81 k-points, 648-point k-mesh for the density of states): 12 s on 16 vCPUs (Intel Xeon).", "Our DFT code, r²SCAN+SOC single point with density of states (14 atoms, 81 k-points, 648-point k-mesh for the density of states): 42 s on 16 vCPUs (AMD EPYC).", "Together these used 74 vCPU-minutes."]}}